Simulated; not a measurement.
{"formula": "Fr3NpCl6", "space_group": "C2/m", "property": "band gap", "method": {"name": "HSE06, without phonons or spin–orbit coupling", "program": "dft", "known_error": "We have no test on such magnets, and in our tests on four magnetic dioxides of actinides HSE06 missed the measured gap by 0.3 eV on average."}, "notes": ["Spin–orbit coupling, which is left out, splits a partly filled f shell, and may change this gap markedly.", "The remaining notes are on the crystal's structure and ground state.", "Nearly all the compounds of Fr from which the hull is built are copies of like elements' compounds, so a missing competing phase is likelier than usual.", "A partly filled 5f shell has several states in r²SCAN, and a calculation can end in one that is up to 0.1 eV per atom above the lowest, with another gap and another ranking of the magnetic orders.", "The ground state's moments on neptunium are the spins alone, without the orbital moments that spin–orbit coupling brings. The real moments on neptunium, and their order, may be quite different, or they may vanish.", "r²SCAN puts the filled 5f levels of neptunium too high and the empty ones too low, so the real gap may be much wider than r²SCAN's, as it was by 1.5 to 2 eV in our tests of three dioxides.", "r²SCAN+rVV10 can choose the wrong magnetic order, or give one to a crystal that really has none."], "caution": "The crystal's structure or ground state is in some doubt; see the notes after the results.", "structure": {"cell": {"a": 13.301, "b": 7.775, "c": 8.747, "beta": 119.16}, "sites": [["Fr", "2a", 0, 0, 0], ["Fr", "4i", 0.2274, 0, 0.7331], ["Np", "2d", 0, 0.5, 0.5], ["Cl", "4i", 0.2962, 0, 0.1869], ["Cl", "8j", 0.0757, 0.2546, 0.3566]], "relaxed_in": "r²SCAN+rVV10", "starting_structure": "a guess, made by putting other elements into another crystal's structure, with its cell estimated from like compounds, by learned potentials and a fit to DFT's volumes"}, "values": {"band_gap_eV": 3.37, "gap_type": "direct", "valence_top_at": "Γ", "conduction_bottom_at": "Γ", "least_direct_gap_eV": 3.37, "band_gap_with_spin_orbit_eV": null}, "ground_state": {"method": "r²SCAN+rVV10", "program": "dft", "energy_above_hull_meV_per_atom": 20, "band_gap_eV": 1.86, "band_gap_with_spin_orbit_eV": 1.81, "magnetic_order": "ferromagnetic", "kind_of_order_is_decided_in_this_method": false}, "notes_on_the_results": {"notes": ["Both edges belong to the majority spin.", "HSE06 with spin–orbit coupling isn't set up here for magnets. The change that the coupling makes in r²SCAN+rVV10 would leave a gap of 3.32 eV, but what it does to this partly filled shell there needn't hold in HSE06.", "The remaining notes are on the crystal's structure and ground state.", "The magnetic order is undecided, since the lowest states are too close to rank with confidence. The spins lie 7.7 Å or more apart and hardly couple, so they would be paramagnetic at all but the lowest temperatures."]}, "run_times": {"this_property": ["HSE06 single point with band energies, 2 runs (10 atoms, 3×3×3 k-mesh, bands at 6 k-points, spin-polarised): 12 to 22 min each on 32 vCPUs (Intel Xeon).", "PBEsol+U single point, 3 runs (10 atoms, 9 k-points, spin-polarised): 20 to 71 s each on 4 vCPUs (Intel Xeon), summing to 2.1 min.", "PBEsol+U search for the lowest filling of the orbitals (10 atoms, 9 k-points, spin-polarised, light settings): 3.1 min on 4 vCPUs (Intel Xeon).", "Together these used 18 vCPU-hours."]}}